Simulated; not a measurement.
{"formula": "Sc2Co3Sn", "space_group": "P6_3/mmc", "property": "electric field gradients and quadrupole couplings", "method": {"name": "r²SCAN", "program": "dft", "known_error": "In our tests on 74 crystals, none a known magnet or with a U, 83 quadrupole couplings lay typically 10% from the measured ones, but small ones can be far off, and in four salts with nearly degenerate d orbitals Fe's Mössbauer splittings were mostly 1.6 to 3 times too large."}, "notes": ["The gradients are for atoms at rest. Vzz is the tensor's principal value of largest size. A coupling is the size of eQVzz/h, for the isotope's tabulated quadrupole moment Q (Stone, IAEA, INDC(NDS)-0833, 2021).", "Spin–orbit coupling is left out, which can move the gradients at and beside Sn. In our tests it moved some heavy elements' by next to nothing, and Bi's in Bi₂Se₃ by over half.", "The gradients are those of the magnetic state, whose order, uneven filling of the orbitals or slight distortion can give a site a gradient or an asymmetry that the structure's symmetry forbids. Where it makes a site's atoms differ, the largest is given. An NQR line leaves out the hyperfine field of that order, which would split it.", "The remaining notes are on the crystal's structure and ground state.", "r²SCAN puts the magnetic metals Cr, Fe and Co too low in energy beside many of their compounds, so one that has been made can seem unstable, most of all where that element is among its competing phases.", "r²SCAN can give a metal moments that are too large, or that the real one lacks, and can choose the wrong order."], "caution": "Some of these results are doubtful; see the notes after them.", "structure": {"cell": {"a": 5.09, "c": 8.49}, "sites": [["Sc", "4f", "1/3", "2/3", 0.0741], ["Co", "6h", 0.8207, 0.6414, 0.25], ["Sn", "2a", 0, 0, 0]], "relaxed_in": "r²SCAN", "starting_structure": "a guess, made by putting other elements into another crystal's structure, and relaxing or resizing it with learned potentials"}, "values": {"sites": {"Sc": {"Vzz_1e21_V_per_m2": -0.75, "asymmetry": 0.0, "Vzz_axis": "along c (towards a neighbouring Sc)", "isotope": "45Sc", "quadrupole_coupling_size_MHz": 3.97, "highest_NQR_line_MHz": 0.85}, "Co": {"Vzz_1e21_V_per_m2": -0.64, "asymmetry": 0.65, "isotope": "59Co", "quadrupole_coupling_size_MHz": 6.54, "highest_NQR_line_MHz": 1.34}, "Sn": {"Vzz_1e21_V_per_m2": null}}}, "ground_state": {"method": "r²SCAN", "program": "dft", "energy_above_hull_meV_per_atom": 41, "magnetic_order": "ferromagnetic"}, "notes_on_the_results": {"notes": ["In 10²¹ V/m², Vzz comes out as +0.34 (asymmetry 0.00) at Sn. That isn't given as a value, since it changes much with the k-points.", "At Co, a coarser mesh of k-points may change the gradient by up to a quarter, or by 0.04 × 10²¹ V/m² where it is small."]}, "run_times": {"this_property": ["r²SCAN single point with electric field gradients, 2 runs (12 atoms, spin-polarised): 23 s (600 k-points) and 43 s (1,352 k-points) on 16 vCPUs (AMD EPYC)."]}}